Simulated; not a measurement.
{"formula": "Hf7ZrO16", "space_group": "P-1", "property": "band gap under pressure", "method": {"name": "r²SCAN, from cells of slightly less and more volume with the shape and atoms relaxed, at 0 K", "program": "dft", "known_error": "In our tests of r²SCAN on nine mostly stiff crystals without moments, the gap's dE/d ln V was on average 1.0 eV from the measured one and its dE/dP 7 meV per GPa, though a soft crystal's error per GPa can be many times that."}, "notes": ["The slopes leave out spin–orbit coupling, which can change them.", "The remaining notes are on the crystal's structure and ground state.", "The gap in r²SCAN is typically 20 to 30% too narrow, by our tests."], "caution": "Some of these results are doubtful; see the notes after them.", "values": {"gap_slope_with_pressure_meV_per_GPa": null, "gap_slope_with_log_volume_eV": null, "least_direct_gap_slope_with_log_volume_eV": null, "hydrostatic_bulk_modulus_GPa": 192}, "structure": {"cell": {"a": 8.501, "b": 8.502, "c": 9.49, "alpha": 110.88, "beta": 108.04, "gamma": 104.81}, "sites": [["Hf", "2i", 0.1248, 0.1172, 0.284], ["Hf", "2i", 0.1249, 0.6171, 0.784], ["Hf", "2i", 0.1667, 0.4087, 0.0337], ["Hf", "2i", 0.166, 0.9085, 0.5341], ["Hf", "2i", 0.3331, 0.091, 0.9659], ["Hf", "2i", 0.3327, 0.59, 0.4655], ["Hf", "2i", 0.375, 0.3833, 0.7161], ["Zr", "2i", 0.3758, 0.8832, 0.2169], ["O", "2i", 0.0886, 0.1317, 0.887], ["O", "2i", 0.0887, 0.6315, 0.387], ["O", "2i", 0.1094, 0.6458, 0.0139], ["O", "2i", 0.1103, 0.1475, 0.5154], ["O", "2i", 0.1317, 0.345, 0.2349], ["O", "2i", 0.1318, 0.8452, 0.7348], ["O", "2i", 0.2442, 0.9525, 0.3635], ["O", "2i", 0.2447, 0.4518, 0.8629], ["O", "2i", 0.2551, 0.0494, 0.1371], ["O", "2i", 0.2552, 0.5479, 0.637], ["O", "2i", 0.3667, 0.1546, 0.7648], ["O", "2i", 0.3678, 0.6529, 0.2649], ["O", "2i", 0.3896, 0.3528, 0.4847], ["O", "2i", 0.3895, 0.8528, 0.9837], ["O", "2i", 0.4098, 0.8668, 0.612], ["O", "2i", 0.4113, 0.368, 0.1122]], "relaxed_in": "r²SCAN", "starting_structure": "an ordered model of a disordered alloy, made by putting other elements into a structure from the Materials Project or the Crystallography Open Database and relaxing it with the learned potential PET-OMat"}, "ground_state": {"method": "r²SCAN", "program": "dft", "energy_above_hull_meV_per_atom": 0, "band_gap_eV": 4.5, "band_gap_with_spin_orbit_eV": 4.49, "magnetic_order": "none"}, "notes_on_the_results": {"notes": ["With 2% less and more volume (steps of 0.02 in ln V), and the shape and atoms relaxed, the pressure changes by +3.63 and −4.06 GPa, which is a bulk modulus of 192 GPa. Each 1% of volume changes a by 0.25%, b by 0.25% and c by 0.42%, and the angles too.", "The r²SCAN gap changes by +61 meV when squeezed and by −1 meV when stretched. Those make no single slope. The squeezed side alone gives a dE/d ln V of −3.03 eV and the stretched side −0.03, and neither counts as a result.", "The least direct gap is given no slope, since the cell folds the bands of a smaller one."]}, "run_times": {"this_property": ["r²SCAN relaxation in a fixed cell, 11 runs (48 atoms, 80 k-points): from 63 s (1 step) to 2.8 min (5 steps) on 16 vCPUs (AMD EPYC), summing to 25 min.", "r²SCAN single point with band energies, 3 runs (48 atoms, 3×3×3 k-mesh, bands at 66 k-points): 37 to 47 s each on 16 vCPUs (AMD EPYC), summing to 2.2 min.", "Together these used 7.2 vCPU-hours."]}}